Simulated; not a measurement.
{"formula": "Sr2Pb2ErCu3O8", "space_group": "P4/mmm", "property": "band gap", "method": {"name": "HSE06, without phonons or spin–orbit coupling, but for the values that name the coupling", "program": "our DFT code", "known_error": "In our tests on nine magnetic oxides of copper, HSE06's gap was always wider than the measured one, by 1.4 eV on average."}, "notes": ["Whether the gap is direct is judged in the zone of the magnetic cell, which is twice as large as the crystal's primitive cell and folds its bands.", "Real 4f levels can lie within the gap, and absorb light below it.", "That is with the moments along c, and is only an estimate, since a magnet's band edges may be other states in the two methods.", "The remaining notes are on the crystal's structure and ground state.", "Er is calculated as trivalent, with its 4f electrons held in the core, so their moment and levels are left out. Its PAW file is pslibrary's, regenerated with an added f projector that was set by agreement with VASP.", "r²SCAN binds monovalent Cu in oxides too weakly against divalent Cu and the metal, by about 0.1 eV for each Cu atom in our test against measurement. So it makes Cu₂O unstable against CuO and Cu, though the real one is stable.", "The ground state's values with spin–orbit coupling are our DFT code's without it, plus the changes that VASP finds in r²SCAN, since our DFT code can't add it with our PAW files that hold 4f electrons in the core.", "r²SCAN can choose the wrong magnetic order, or give one to a crystal that really has none."], "caution": "Some of these results are doubtful; see the notes after them.", "values": {"band_gap_eV": 2.2, "gap_type": "direct", "least_direct_gap_eV": 2.2, "band_gap_with_spin_orbit_eV": 2.16, "sizes_of_the_largest_moments_within_atomic_spheres_μB": {"Cu": 0.67}}, "structure": {"cell": {"a": 3.793, "c": 15.751}, "sites": [["Sr", "2g", 0, 0, 0.2193], ["Pb", "2h", 0.5, 0.5, 0.3866], ["Er", "1a", 0, 0, 0], ["Cu", "1b", 0, 0, 0.5], ["Cu", "2h", 0.5, 0.5, 0.1013], ["O", "2g", 0, 0, 0.3829], ["O", "2h", 0.5, 0.5, 0.2497], ["O", "4i", 0, 0.5, 0.0902]], "relaxed_in": "r²SCAN", "starting_structure": "a calculated one from the Materials Project"}, "ground_state": {"method": "r²SCAN", "program": "our DFT code", "energy_above_hull_meV_per_atom": 17, "band_gap_eV": 0.5, "band_gap_with_spin_orbit_eV": 0.46, "magnetic_order_without_4f_moments": "antiferromagnetic"}, "notes_on_the_results": {"notes": ["HSE06's state is the lower of two that were found with the d or f orbitals filled differently, by 22 meV per atom.", "The gap with spin–orbit coupling is HSE06's, less the 0.04 eV that the coupling takes from the gap in VASP's r²SCAN on this structure.", "The coupling changes the ground state's gap, and its direct gaps on average, by so little that the bands are taken not to be inverted by it.", "The remaining notes are on the crystal's structure and ground state.", "The ground state's band edges weren't searched for again with spin–orbit coupling, so its gap with that may be too wide."]}, "run_times": {"this_property": ["Our DFT code, HSE06 single point with band energies, 2 runs (32 atoms, 16 k-points, bands at 5 k-points, spin-polarised): 9.8 to 12 min each on 16 vCPUs (AMD EPYC).", "Our DFT code, PBEsol+U single point, 2 runs (32 atoms, 9 k-points, spin-polarised): 38 to 41 s each on 4 vCPUs (AMD EPYC).", "Our DFT code, PBEsol+U search for the lowest filling of the orbitals (32 atoms, 9 k-points, spin-polarised, light settings): 25 s on 4 vCPUs (AMD EPYC).", "Together these used 6.0 vCPU-hours."]}}